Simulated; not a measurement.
{"material": "amorphous Hf₅₈Si₂₅Nb₁₇ oxide", "nominal_atomic_percent": {"Hf": 18.8, "Nb": 5.51, "O": 67.59, "Si": 8.1}, "how_its_cells_were_made": "The learned potential PET-MAD-S 1.6 cooled 6 melts of about 101 atoms (starting temperature 4000 to 4500 K) at 88 to 98 K/ps, with its pressure corrected to DFT's, to 45% of their starting temperature, and then to 300 K in a few ps. VASP, in r²SCAN+rVV10 without spin, then relaxed each glass's atoms and volume at 0 K. Springs kept the hot anions from pairing. So fast a quench leaves more disorder than a real glass has, and the composition may really crystallise or unmix.", "cell": "Number 3 of 6. One cell's values scatter about the glass's.", "atoms_in_the_cell": {"Hf": 19, "Nb": 4, "O": 66, "Si": 9}, "structure": {"method": "A learned potential's quench, last relaxed in r²SCAN+rVV10 by our DFT code.", "cubic_cell_side_angstrom": 10.934, "positions_angstrom": {"Hf": [[9.98, 1.05, 9.86], [6.51, 3.18, 7.06], [4.91, 0.17, 1.5], [10.37, 0.74, 4.1], [8.06, 9.42, 6.63], [8.64, 10.4, 1.39], [4.61, 1.62, 9.42], [2.66, 3.56, 6.91], [1.77, 5.62, 1.83], [10.17, 3.2, 6.48], [2.49, 9.91, 9.5], [1.59, 6.71, 9.26], [10.84, 0.07, 7.13], [9.45, 6.12, 2.51], [9.88, 5.02, 10.52], [7.36, 2.75, 10.87], [6.44, 3.9, 3.62], [9.94, 8.58, 9.27], [8.59, 6.12, 5.84]], "Nb": [[7.09, 6.35, 10.2], [1.92, 3.07, 10.59], [2.92, 0.45, 4.57], [4.1, 7.44, 0.77]], "O": [[9.5, 7.35, 4.34], [1.01, 8.54, 9.97], [3.98, 10.73, 8.34], [9.42, 10.67, 5.7], [10.93, 8.82, 7.38], [8.13, 5.15, 3.79], [9.65, 9.94, 3.23], [5.43, 1.43, 7.37], [3.49, 0.3, 10.8], [6.45, 2.78, 9.07], [4.27, 9.13, 1.91], [9.9, 9.96, 10.82], [5.57, 6.26, 8.88], [7.7, 2.95, 2.11], [0.84, 0.08, 8.94], [0.81, 3.68, 7.47], [9.76, 1.8, 7.95], [10.53, 6.52, 9.17], [9.64, 1.27, 2.17], [0.71, 1.75, 10.84], [2.45, 6.5, 0.05], [0.97, 4.54, 9.99], [9.33, 3.04, 10.37], [10.52, 5.26, 5.78], [2.84, 7.29, 2.51], [3.81, 8.51, 10.25], [2.89, 2.52, 8.79], [6.73, 6.64, 5.67], [8.28, 4.18, 6.7], [8.5, 8.09, 2.17], [3.96, 3.24, 10.79], [8.07, 7.88, 9.89], [6.3, 9.89, 7.32], [2.98, 5.5, 8.27], [2.19, 4.85, 5.44], [8.23, 0.87, 10.87], [0.02, 6.23, 1.03], [6.19, 4.48, 0.26], [2.63, 9.48, 3.98], [0.23, 1.6, 5.82], [1.59, 10.18, 6.14], [10.04, 4.09, 1.92], [8.4, 5.81, 0.78], [2.95, 1.98, 5.74], [7.59, 9.09, 4.7], [4.1, 0.8, 3.17], [8.68, 7.62, 7.17], [6.47, 2.72, 5.14], [5.13, 5.25, 4.25], [1.34, 7.36, 5.62], [9.15, 10.26, 8.31], [8.19, 5.14, 9.32], [4.82, 7.88, 4.17], [5.09, 3.22, 2.3], [4.02, 5.45, 1.44], [6.74, 10.46, 1.82], [4.35, 6.74, 6.46], [4.85, 4.29, 7.17], [0.63, 5.86, 3.51], [1.31, 0.75, 3.6], [5.9, 7.17, 0.65], [1.97, 3.68, 1.44], [4.33, 10.53, 5.67], [2.43, 8.27, 7.9], [9.54, 2.68, 4.2], [5.76, 1.44, 0.17]], "Si": [[5.01, 10.8, 7.06], [4.78, 4.1, 1.0], [1.45, 8.61, 6.65], [3.61, 8.48, 3.32], [5.24, 6.62, 5.09], [0.98, 5.85, 5.12], [8.73, 8.64, 3.69], [9.26, 2.85, 2.57], [4.5, 5.82, 7.77]]}}, "density": {"method": "The volume that VASP's r²SCAN+rVV10 gave after the learned potential's quench.", "known_error": "It was 4% from the measured density (root mean square) in 45 oxide glasses and dense films.", "g_per_cm3": 6.44}, "thermal_conductivity": {"method": "Calculated by the harmonic theory of Allen and Feldman, in r²SCAN+rVV10 without spin, by our plane-wave PAW DFT code. That relaxed the cell's atoms again at its volume, to 0.003 eV/Å, and found its force constants by perturbation theory, at 500 eV and Γ. They were interpolated to 4×4×4 wavevectors, with the long-ranged forces of the Born charges. A mode's diffusivity sums its couplings to the others by the heat flux, and we gave that sum's delta function a Gaussian's standard deviation of 1.3 meV, which is four spacings of the lower half of the modes. The modes have Bose–Einstein statistics, and the structure is frozen at every temperature. Anharmonicity, the long free paths of sound waves, any electrons' heat and a film's interfaces are left out.", "known_error": "It usually reads low, and it failed its check on films. For about 55 bulk oxide glasses at room temperature, it gave a median 0.8 of the measured value, and 0.65 to 1.1 for eight in ten. About a quarter of those were measured as diffusivities, which we multiplied by our own heat capacities. For 19 oxide and nitride films the median was 0.8 too, but that range was 0.5 to 1.6, and it predicted the changes between one laboratory's films no better than assuming none. In–Zn and In–Ga–Zn oxides read 0.45 to 0.75, and no oxide of Hf or Zr could be checked. Other temperatures are nearly unchecked, and the cold values can be much lower still, as Si₃N₄'s was at 100 K.", "at_300_k_w_per_m_k": 0.662, "along_x_y_and_z_at_300_k_w_per_m_k": [0.66, 0.672, 0.654], "by_temperature_w_per_m_k": {"100 K": 0.341, "150 K": 0.461, "200 K": 0.549, "250 K": 0.614, "300 K": 0.662, "400 K": 0.725, "500 K": 0.762, "600 K": 0.785}}, "dielectric_response": {"method": "Perturbation theory in r²SCAN+rVV10 by our DFT code, on a shifted 2×2×2 mesh, with the ions' part from the harmonic modes at Γ. One soft mode can dominate that part in a cell.", "known_error": "These weren't themselves checked against measurements. In 356 oxide cells both constants were a median 2% above those of a method in VASP, whose static constant erred by about 25% against measured oxides. That one was 1.6 to 1.8 times too high for five of nine films with much La or Zr, and only 0.4 to 0.6 of the four highest measured constants, those of Nb₂O₅, SrTa₂O₆, LaLuO₃ and a bismuth borate.", "electronic_dielectric_constant": 3.65, "static_dielectric_constant": 12.3, "mean_born_charges_e": {"Hf": 4.82, "Nb": 5.67, "O": -2.21, "Si": 3.53}}, "run_times": ["r²SCAN+rVV10 relaxation, perturbation theory with a field and Allen–Feldman sums in our DFT code (98 atoms): 676 s on 16 vCPUs (AMD EPYC)."]}